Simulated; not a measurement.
{"formula": "Mg6Pd", "space_group": "Cmcm", "property": "surface energy and work function", "of": {"face": "(0 0 1)", "termination": "half a plane of Mg, with Mg at 0.81 Å beneath it as cut"}, "method": {"name": "r²SCAN on a slab", "program": "dft", "known_error": "In our r²SCAN tests, work functions were 0.2 eV too low on average and up to 0.7 (37 faces of 16 crystals), and five elements' mean surface energies within 21% of measurement; compounds' are untested."}, "notes": ["The surface stress is rough: in our test on one face of a metal, it went from 0.8 to 1.9 N/m with the mesh and the thickness.", "The cut leaves half of one plane on each side, and a face that ends in a whole plane can have very different values.", "The cut breaks 45.0 Mg–Mg (2.89 to 3.51 Å) and 6.4 Mg–Pd (2.77 Å) bonds per nm², for the two new faces together.", "The slab is bare and stoichiometric. A learned potential (PET-OMat) chose its cut and starting positions, from which r²SCAN relaxed it. A reconstruction may have been missed, and no other thickness was tried."], "structure": {"cell": {"a": 8.455, "b": 7.361, "c": 9.305}, "sites": [["Mg", "8e", 0.1752, 0, 0], ["Mg", "8f", 0, 0.3372, 0.0872], ["Mg", "8g", 0.1829, 0.7083, 0.25], ["Pd", "4c", 0, 0.0319, 0.25]], "relaxed_in": "r²SCAN", "starting_structure": "a calculated one from the Alexandria database", "slab": {"atoms": 56, "thickness_A": 18.6, "surface_cell": {"a": 7.36, "b": 8.45, "gamma": 90.0}}}, "values": {"surface_energy_J_per_m2": 0.99, "work_function_eV": 3.33, "tensile_surface_stress_averaged_over_directions_N_per_m": 1.1, "outer_atoms_move_out_from_slab_middle_A": {"Mg": -0.17}}, "ground_state": {"method": "r²SCAN", "program": "dft", "energy_above_hull_meV_per_atom": 6, "magnetic_order": "none"}, "notes_on_the_results": {"notes": ["Another cut of this face gives 0.94 J/m², as the mean of its two sides.", "Another cut of this face gives 0.96 J/m², as the mean of its two sides."]}, "run_times": {"this_property": ["The learned potential PET-OMat, first guess at the structure, which DFT may not use (14 atoms): 27 s on 4 vCPUs (AMD EPYC).", "The learned potential PET-OMat, screening and relaxations of candidate slabs, 3 runs (at most 112 atoms): from 46 s (1 face) to 3.6 min (13 faces) on 16 vCPUs, summing to 5.8 min.", "r²SCAN relaxation in a fixed cell, 5 runs (cell with vacuum, 4 steps): from 22 s (28 atoms, 49 k-points) to 63 s (56 atoms, 28 k-points) on 16 vCPUs, summing to 3.4 min.", "r²SCAN single point, 10 runs: from 10 s (14 atoms, 700 k-points) to 91 s (42 atoms, 50 k-points, cell with vacuum) on 16 vCPUs, summing to 8.9 min.", "Together these used 4.9 vCPU-hours.", "These runs were for 5 cuts of its faces together."]}}